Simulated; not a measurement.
{"molecule": "Ta(SiCl3)Cl4", "what": "The cross section and rate for the ionisation of tetrachloro(trichlorosilyl)tantalum by electrons, with its polarisability, in the gas", "formula": "Cl7SiTa", "ligands": {"SiCl3": "trichlorosilyl"}, "about": "Each species is calculated as one molecule in vacuum, in its lowest form found. Molecules are chosen to fill series, and some have never been made.", "note": "Ta(SiCl3)Cl4 has 1 further Ta–Cl contact at a bonding distance (2.83 Å).", "series": ["The ions of TaCl4X, in the gas"], "method": {"structure": "The lowest form found of the neutral, a singlet, from starts that the learned potential OrbMol-v2 proposed. It was relaxed in ωB97X-D3(BJ), in PySCF.", "cross_section": "The binary-encounter-Bethe (BEB) model of Kim and Rudd (Phys. Rev. A 50, 3954), a formula with no fitted constant, on the binding and kinetic energies of Hartree–Fock orbitals from PySCF 2.15.1. Those are in def2-TZVP. The level with the largest share (95%) of the orbital that ωB97X-D3(BJ)'s ion lacks is moved to ωB97M-V's vertical ionisation energy, as is any that lies above that, and the others keep Hartree–Fock's energies, which are often too deep. The rates depend strongly on those levels, so they're rougher than the peak. It's the total over all the ions that a collision gives, but leaves out excitation followed by autoionisation. Orbitals of like energies are listed together. Atoms beyond Ne have that basis uncontracted, and SBKJC core potentials, after Huo and Kim (Chem. Phys. Lett. 319, 576). Ionisation from those cores is left out.", "on_G₀W₀'s_levels": "The same sum, on ωB97X-D3(BJ)'s orbitals in that basis, with their binding energies from PySCF's G₀W₀ (density-fitted, by analytic continuation), and with no level moved. Each estimates a band of the photoelectron spectrum, without spin–orbit coupling, though beyond about 20 eV a real band often breaks up into satellites. Levels that DFT puts deeper than 40 eV only keep DFT's energies, and are marked so. A level's make-up is Löwdin's, in the free atoms' orbitals.", "dipole_and_polarisability": "ωB97M-V without its VV10 term, in PySCF, with all electrons in x2c-TZVPPall and diffuse functions. The polarisability is the electronic part alone, from the dipole in small static fields."}, "checks_against_measurements": ["On 1 measured peak cross section of a transition metal's compound, BEB on Hartree–Fock's levels is off by 0.30 Å² (2.0%), but that is too few to judge. BEB on G₀W₀'s levels is off by 9.7%.", "The rates, and the cross sections away from the peak, aren't checked.", "On 23 measured first photoelectron bands of transition metals' compounds (mostly closed shells), G₀W₀ is off by a mean of 0.25 eV (2.6%) and at most 0.7 eV, which passes the limit of 5% that was set beforehand. Their deeper levels aren't checked.", "On 16 measured polarisabilities (of hydrides, halides, three metallocenes and OsO4), ωB97M-V is off by a mean of 0.31 Å³ (3.6%), which passes the limit of 6% that was set beforehand, as do its trends. It had no case like this one, so this counts as unchecked."], "vertical_ionisation_energy_eV": {"ωB97M-V": 9.66, "PBE0-D3(BJ)": 9.43, "r²SCAN-D4": 9.26, "B2GP-PLYP-D3(BJ)": 9.53}, "Hartree–Fock_orbitals_[binding_eV,kinetic_eV,electrons]": [[10.6, 26.0, 2, "moved to the ionisation energy"], [12.5, 25.8, 4], [13.0, 24.7, 6], [13.3, 24.5, 4], [13.9, 23.5, 4], [14.4, 24.9, 2], [14.6, 21.9, 6], [15.1, 25.0, 2], [15.2, 21.2, 2], [15.5, 24.0, 2], [15.9, 25.3, 2], [16.2, 20.4, 2], [16.2, 22.7, 2], [16.7, 21.0, 2], [19.7, 16.8, 2], [29.9, 16.1, 6], [30.6, 14.8, 6], [31.7, 12.4, 2], [53.3, 46.5, 6], [92.4, 36.1, 2]], "BEB_cross_section_Å²": {"10 eV": 0.0543, "12 eV": 0.387, "15 eV": 2.28, "20 eV": 8.78, "30 eV": 17.7, "50 eV": 24.9, "70 eV": 26.3, "100 eV": 25.5, "200 eV": 19.9, "500 eV": 11.5, "1000 eV": 6.91}, "its_peak": {"eV": 72, "Å²": 26.3}, "BEB_rate_coefficient_for_Maxwellian_electrons_m³_per_s": {"kT = 2 eV": {"value": 3.8e-16, "with_the_methods'_highest_and_lowest_ionisation_energies": [3.8e-16, 4.3e-16]}, "kT = 3 eV": {"value": 3.8e-15, "with_the_methods'_highest_and_lowest_ionisation_energies": [3.8e-15, 4e-15]}, "kT = 5 eV": {"value": 3e-14, "with_the_methods'_highest_and_lowest_ionisation_energies": [3e-14, 3e-14]}, "kT = 10 eV": {"value": 1.7e-13, "with_the_methods'_highest_and_lowest_ionisation_energies": [1.7e-13, 1.7e-13]}}, "on_G₀W₀'s_levels": {"G₀W₀_levels_[binding_eV,kinetic_eV,electrons,make-up]": [[9.8, 26.5, 2, "54% Cl 3p"], [11.6, 26.2, 4, "99% Cl 3p"], [12.0, 24.9, 6, "99% Cl 3p"], [12.3, 24.7, 4, "97% Cl 3p"], [12.8, 23.6, 4, "96% Cl 3p"], [13.3, 23.7, 4, "89% Cl 3p"], [13.4, 22.3, 4, "88% Cl 3p"], [13.9, 21.6, 2, "76% Cl 3p, 22% Ta 5d"], [13.9, 24.7, 4, "76% Cl 3p"], [14.4, 25.8, 2, "71% Cl 3p, 20% Ta 5d"], [14.8, 22.6, 2, "78% Cl 3p"], [14.9, 20.3, 2, "74% Cl 3p"], [15.3, 21.1, 2, "72% Cl 3p"], [17.8, 16.8, 2, "48% Cl 3p, 27% Si 3s"], [25.0, 16.1, 6, "91% Cl 3s"], [25.6, 14.9, 6, "84% Cl 3s"], [26.6, 12.2, 2, "74% Cl 3s"], [48.0, 46.4, 6, "98% Ta 5p", "DFT's"], [82.5, 36.6, 2, "97% Ta 5s", "DFT's"]], "BEB_cross_section_Å²": {"10 eV": 0.0373, "12 eV": 0.462, "15 eV": 4.08, "20 eV": 12.0, "30 eV": 22.1, "50 eV": 29.7, "70 eV": 30.8, "100 eV": 29.4, "200 eV": 22.6, "500 eV": 12.9, "1000 eV": 7.71}, "its_peak": {"eV": 68, "Å²": 30.8}, "BEB_rate_coefficient_for_Maxwellian_electrons_m³_per_s": {"kT = 2 eV": 5.7e-16, "kT = 3 eV": 5.6e-15, "kT = 5 eV": 4e-14, "kT = 10 eV": 2.2e-13}, "agreement": "Its first level, at 9.75 eV, is 1% above ωB97M-V's vertical ionisation energy. Its peak is 17% above that on Hartree–Fock's levels, and its rate at kT = 3 eV is 46% above theirs."}, "in_ωB97M-V": {"dipole_moment_D": 0.53, "mean_polarisability_Å³": 25.0}, "atoms_in_ωB97X-D3(BJ)_Å": "Ta 0.000 0.000 0.000; Cl -3.690 -0.513 1.689; Si -1.966 -1.319 0.986; Cl -0.502 -1.231 2.501; Cl -2.393 -3.262 0.590; Cl -1.239 1.728 0.875; Cl 1.966 0.516 1.039; Cl 0.583 -2.129 -0.642; Cl -0.090 0.789 -2.110", "run_times": ["ωB97X-D3(BJ) relaxations of a neutral species, with its vibrations, and its single points in four functionals and with spin–orbit coupling, and its ions at that structure, its Hartree–Fock orbitals and its dipole in small fields, in PySCF (9 atoms): 1,971 s on 16 vCPUs (AMD EPYC).", "ωB97X-D3(BJ) single points of a neutral and its cation, with the neutral's Hartree–Fock orbitals and G0W0 levels, in PySCF (9 atoms): 249 s on 16 vCPUs (AMD EPYC)."]}